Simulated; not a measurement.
{"formula": "LaCu2Sn2", "space_group": "P4/nmm", "property": "phonon-limited electrical resistivity", "method": {"name": "An attempt at harmonic phonons and their coupling to the electrons by linear response in r²SCAN, without spin–orbit coupling", "program": "dft", "known_error": "In our tests, several metals that have been made had an imaginary phonon in PBEsol, and of the 48 that didn't, three had one in r²SCAN."}, "caution": "The crystal's structure or ground state is in some doubt; see the notes after the results.", "values": {"resistivity_300K_microohm_cm": null}, "structure": {"origin_choice": 2, "cell": {"a": 4.501, "c": 10.596}, "sites": [["La", "2c", 0.25, 0.25, 0.2387], ["Cu", "2a", 0.75, 0.25, 0], ["Cu", "2c", 0.25, 0.25, 0.6339], ["Sn", "2b", 0.75, 0.25, 0.5], ["Sn", "2c", 0.25, 0.25, 0.8748]], "relaxed_in": "r²SCAN", "starting_structure": "a measured one from the Crystallography Open Database"}, "ground_state": {"method": "r²SCAN", "program": "dft", "energy_above_hull_meV_per_atom": 0, "magnetic_order": "none"}, "notes_on_the_results": {"notes": ["No value is given. Its phonons are real at the calculated wavevectors but come out imaginary between them, as they do in a crystal that is nearly unstable, or on a mesh that is too coarse. One such is 2.1i meV, which may be a real instability or the interpolation's fault. There were 2 runs, in which the phonons' mesh, the k-points and the Fermi surface's mesh stood for supercells of the following widths. At 13, 38 and 102 Å, some phonons came out imaginary between the calculated wavevectors. At 17, 33 and 99 Å, the same happened. No larger mesh was tried, by our limits on a calculation's memory and time.", "The remaining notes are on the crystal's structure and ground state.", "Learned potentials relaxed some other structures of this formula and put them higher, and DFT didn't calculate them, so one may still be lower."]}, "run_times": {"this_property": ["r²SCAN single point, 2 runs (10 atoms): 9 s (75 k-points) and 18 s (384 k-points) on 4 vCPUs (AMD EPYC).", "r²SCAN relaxation (10 atoms, 192 k-points, 3 steps): 10 s on 16 vCPUs (AMD EPYC).", "r²SCAN DFPT electron–phonon coupling with its ground state, Boltzmann resistivity and Eliashberg equations, completed despite an imaginary phonon, 2 runs (10 atoms): 27 min (128 k-points, 16-point q-mesh, 3,456-point fine k- and q-mesh) and 45 min (216 k-points, 8-point q-mesh, 4,096-point fine k- and q-mesh) on 60 vCPUs (Intel Xeon).", "Together these used 72 vCPU-hours."]}}